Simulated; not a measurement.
{"formula": "SrCuCrTe3", "space_group": "P2_1/m", "property": "Bader charges", "method": {"name": "r²SCAN+rVV10, with Bader's analysis of the density", "program": "our DFT code", "known_error": "In our tests on over 100 crystals, our DFT code's and VASP's mean charges of an element differed by 0.01 e in the median, and by about 0.3 e at most, in perchlorates, where our DFT code's match a calculation with all the electrons."}, "notes": ["Sites are numbered by element in the order of the structure's list, and are given only where an element's atoms differ by 0.05 e or more.", "A Bader charge is not an oxidation state: in a salt it's usually smaller, and in an alloy it also counts how the atoms share the space.", "Our own script averages the atoms' charges, and gives any maximum of the density on a bond between two like atoms of a non-metal or metalloid to those atoms.", "The values leave out spin–orbit coupling.", "The remaining notes are on the crystal's structure and ground state.", "The ground state's band edges weren't searched for again with spin–orbit coupling, so its gap with that may be too wide. The ground state's two gaps alone don't show whether spin–orbit coupling has inverted the bands.", "r²SCAN+rVV10 can choose the wrong magnetic order, or give one to a crystal that really has none."], "caution": "The crystal's structure or ground state is in some doubt; see the notes after the results.", "values": {"mean_charges_e": {"Sr": 1.46, "Cu": 0.12, "Cr": 1.06, "Te": -0.88}, "charges_of_unlike_sites_e": {"Te1": -0.96, "Te2": -0.88, "Te3": -0.79}, "mean_basin_volumes_Å3": {"Sr": 19.9, "Cu": 14.6, "Cr": 12.4, "Te": 37.4}}, "structure": {"cell": {"a": 8.383, "b": 4.172, "c": 9.373, "beta": 103.9}, "sites": [["Sr", "2e", 0.1892, 0.25, 0.2595], ["Cu", "2e", 0.0667, 0.25, 0.5746], ["Cr", "2e", 0.6668, 0.25, 0.1537], ["Te", "2e", 0.1199, 0.25, 0.869], ["Te", "2e", 0.5535, 0.25, 0.8537], ["Te", "2e", 0.748, 0.25, 0.4582]], "relaxed_in": "r²SCAN+rVV10", "starting_structure": "a calculated one from the Open Quantum Materials Database"}, "ground_state": {"method": "r²SCAN+rVV10", "program": "our DFT code", "energy_above_hull_meV_per_atom": 61, "magnetic_order": "antiferromagnetic"}, "notes_on_the_results": {"notes": ["The remaining notes are on the crystal's structure and ground state.", "Calculated moments can open a gap as narrow as this crystal's in one that is really a metal, as r²SCAN's do in TaSe₂, though a real gap may also be wider."]}, "run_times": {"this_property": ["Our DFT code, r²SCAN+rVV10 single point with Bader charges (24 atoms, 144 k-points, spin-polarised): 3.5 min on 16 vCPUs (AMD EPYC)."]}}